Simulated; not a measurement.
{"formula": "SiTe2", "space_group": "Ibam", "property": "phonon spectrum", "method": {"name": "harmonic phonons by finite displacements in r²SCAN+rVV10", "program": "The DFT code for the forces and phonopy 4.13 for the interpolation, with our own scripts for the force constants and sums", "known_error": "In our tests of r²SCAN on insulators without moments, the highest optical frequency at Γ, without any longitudinal shift, was typically 1.3% from the measured one (91 crystals) and the entropy at 298 K 1.2% (62), with nine in ten within about 6 and 4%, but one soft polar mode was 30% too low."}, "notes": ["The force constants are from frozen waves at 5 distinct wavevectors, on a superlattice that is at least 12 Å across.", "The LO–TO splitting is from Born charges and ε∞ found by perturbation theory with r²SCAN.", "The sums over the modes are given whether or not the crystal survives to each temperature, and leave out anharmonicity and thermal expansion.", "An instability between the calculated wavevectors could be missed, as could a weak one to a uniform strain.", "The Debye temperature is that of a Debye spectrum with the same mean frequency, and can lie far from the usual one, which rests on the sound waves.", "The dispersion's lines are in the reciprocal axes of the conventional cell, and run from Γ up to the wave that doubles the primitive cell. A point with * is interpolated, which is least sure for the lowest branches, and can make a real mode imaginary. At ζ = 0 the longitudinal modes have their shift for that direction.", "A negative frequency is an imaginary one.", "Wavevectors q are in the reciprocal axes of the conventional cell. After ≡ comes the shortest equivalent one.", "The values leave out spin–orbit coupling.", "The remaining notes are on the crystal's structure and ground state.", "The ground state's two gaps alone don't show whether spin–orbit coupling has inverted the bands.", "With spin–orbit coupling a gap in r²SCAN+rVV10 is usually too narrow, unless the bands are inverted, so it needn't be nearer the real one than the gap without."], "caution": "Some of these results are doubtful; see the notes after them.", "values": {"has_imaginary_modes": false, "highest_frequency_cm-1": 424, "optical_frequencies_at_gamma_cm-1": [45, 63, 71, 78, 79, 84, 126, 137, 160, 294, 311, 325, 354, 383, 411], "frequencies_at_zone_boundary_cm-1": {"q = (1/2, 1/2, 0)": [13, 22, 35, 46, 59, 67, 74, 79, 81, 128, 137, 163, 293, 311, 325, 358, 392, 415], "q = (0, 0, 1) ≡ (0, 1, 0)": [24, 34, 45, 48, 63, 65, 71, 72, 73, 129, 137, 166, 294, 311, 324, 357, 398, 424], "q = (0, 1/2, 1/2)": [30, 30, 47, 47, 62, 62, 85, 85, 88, 88, 153, 153, 309, 309, 373, 373, 388, 388], "q = (1/2, 0, 1/2)": [35, 35, 49, 49, 59, 59, 86, 86, 88, 88, 153, 153, 310, 310, 378, 378, 383, 383]}, "dispersion_cm-1": {"(ζ, 0, 0)": {"ζ = 0": [0, 0, 0, 45, 63, 72, 78, 79, 84, 126, 137, 160, 294, 311, 325, 354, 391, 411], "ζ = 1/4*": [9, 20, 22, 41, 60, 73, 77, 78, 82, 127, 137, 161, 294, 311, 326, 355, 392, 412], "ζ = 1/2*": [17, 32, 34, 37, 60, 71, 75, 76, 79, 128, 137, 163, 293, 311, 325, 357, 393, 416], "ζ = 3/4*": [22, 32, 42, 43, 63, 67, 72, 73, 75, 129, 137, 165, 294, 311, 325, 358, 396, 421], "ζ = 1": [24, 34, 45, 48, 63, 65, 71, 72, 73, 129, 137, 166, 294, 311, 324, 357, 398, 424]}, "(0, ζ, 0)": {"ζ = 0": [0, 0, 0, 45, 63, 71, 78, 79, 84, 126, 137, 160, 294, 311, 325, 360, 383, 411], "ζ = 1/4*": [-2, 15, 16, 45, 63, 70, 78, 78, 83, 126, 137, 161, 294, 311, 326, 359, 385, 413], "ζ = 1/2*": [10, 27, 30, 46, 64, 68, 75, 76, 79, 127, 137, 163, 294, 310, 326, 359, 390, 418], "ζ = 3/4*": [19, 33, 40, 47, 63, 66, 72, 74, 75, 128, 137, 166, 294, 310, 325, 358, 395, 422], "ζ = 1": [24, 34, 45, 48, 63, 65, 71, 72, 73, 129, 137, 166, 294, 311, 324, 357, 398, 424]}, "(0, 0, ζ)": {"ζ = 0": [0, 0, 0, 45, 63, 71, 78, 79, 84, 126, 137, 160, 294, 311, 354, 375, 383, 411], "ζ = 1/4*": [13, 14, 49, 50, 61, 65, 66, 84, 87, 111, 145, 159, 300, 312, 362, 380, 380, 402], "ζ = 1/2*": [22, 26, 53, 53, 55, 62, 84, 86, 87, 89, 154, 154, 308, 310, 371, 378, 378, 396], "ζ = 3/4*": [39, 41, 42, 48, 52, 62, 62, 81, 84, 115, 146, 162, 301, 311, 345, 362, 392, 415], "ζ = 1": [24, 34, 45, 48, 63, 65, 71, 72, 73, 129, 137, 166, 294, 311, 324, 357, 398, 424]}}, "density_of_states": {"bin_width_cm-1": 25, "percent_of_modes": [4, 16, 18, 13, 3, 5, 7, 0, 0, 0, 0, 3, 9, 3, 7, 9, 4]}, "mean_frequency_cm-1": 169, "mean_frequency_by_element_cm-1": {"Si": 321, "Te": 93}, "debye_temperature_of_the_mean_frequency_K": 325, "widest_gap_cm-1": 127, "branch_groups": [{"branches": 10, "range_cm-1": [0, 129], "kinetic_energy_percent": {"Te": 93}}, {"branches": 2, "range_cm-1": [137, 166], "kinetic_energy_percent": {"Te": 99}}, {"branches": 2, "range_cm-1": [293, 312], "kinetic_energy_percent": {"Si": 89, "Te": 11}}, {"branches": 4, "range_cm-1": [324, 424], "kinetic_energy_percent": {"Si": 89, "Te": 11}}], "zero_point_energy_meV_per_atom": 31.5, "vibrational_free_energy_meV_per_atom": {"50 K": 30, "100 K": 22, "200 K": -5, "298 K": -42, "600 K": -198, "1000 K": -463}, "vibrational_entropy_J_per_K_mol_atoms": {"50 K": 9.4, "100 K": 18.8, "200 K": 31.8, "298 K": 40.6, "600 K": 57.3, "1000 K": 69.9}, "isochoric_heat_capacity_J_per_K_mol_atoms": {"50 K": 11.3, "100 K": 16.2, "200 K": 21.1, "298 K": 22.9, "600 K": 24.4, "1000 K": 24.7}, "isochoric_specific_heat_at_298_K_J_per_g_K": 0.243, "mean_on_site_force_constant_N_per_m": {"Si": 187, "Te": 109}, "rms_displacement_along_one_axis_at_298_K_Å": {"Si": 0.149, "Te": 0.164}, "rms_displacement_along_one_axis_at_0_K_Å": {"Si": 0.054, "Te": 0.048}, "rms_displacement_by_axis_at_298_K_Å": {"Si": {"a": 0.15, "b": 0.154, "c": 0.142}, "Te": {"a": 0.158, "b": 0.171, "c": 0.163}}}, "structure": {"cell": {"a": 6.791, "b": 9.486, "c": 6.438}, "sites": [["Si", "4a", 0, 0, 0.25], ["Te", "8j", 0.2185, 0.1326, 0]], "relaxed_in": "r²SCAN+rVV10", "starting_structure": "a calculated one from the Alexandria database"}, "ground_state": {"method": "r²SCAN+rVV10", "program": "dft", "energy_above_hull_meV_per_atom": 32, "magnetic_order": "none"}, "notes_on_the_results": {"notes": ["The optical frequencies at Γ are without the shift of the longitudinal modes, which takes none above the highest.", "The zone's boundary is listed only where a wave doubles the cell. The softest mode there has 90% of its kinetic energy on Te, and moves the atoms mostly along c.", "The displacements are rough, since they rest on long waves that slide layers, chains or molecules past one another.", "The remaining notes are on the crystal's structure and ground state.", "The crystal's relaxation moved far from the starting structure.", "The crystal lies 32 meV per atom above another structure of this formula, one built by analogy with a form of SiS₂, in space group P2_1/c, whose strongest bonds, judged by their lengths, form a three-dimensional network.", "In r²SCAN+rVV10, a gap as narrow as this crystal's is often half the real one, or less."]}, "run_times": {"this_property": ["r²SCAN+rVV10 single point (6 atoms, 360 k-points): 19 s on 4 vCPUs (AMD EPYC).", "r²SCAN+rVV10 single point, 25 runs: from 12 s (6 atoms, 360 k-points) to 31 s (12 atoms, 180 k-points) on 16 vCPUs (AMD EPYC), summing to 9.3 min.", "r²SCAN DFPT permittivity and Born charges with their ground state (6 atoms, 192 k-points, further k-points of its own for the field's response): 43 s on 16 vCPUs (AMD EPYC).", "phonopy, phonon spectrum and thermal properties from given force constants (6 atoms): 2 s on 4 vCPUs (Intel Xeon).", "phonopy, phonon density of states from given force constants (6 atoms): 2 s on 4 vCPUs (Intel Xeon).", "phonopy, phonon dispersion from given force constants (6 atoms): 1 s on 4 vCPUs (Intel Xeon).", "Together these used 2.7 vCPU-hours."]}}